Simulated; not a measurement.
{"material": "amorphous SiO₂/largely crystalline HfO₂ with an oxide layer of 50% Bi and 50% Ca", "family": "dipole layers between amorphous silica and largely crystalline hafnia", "design": {"dopant": "Ca", "codopant": "Bi", "share": 50}, "added_cations_1e14_per_cm2": {"Bi": 3.63, "Ca": 3.63}, "method": "Learned potentials made this structure. NEP89 quenched the two films, and PET-MAD relaxed them, and then, with every mass set to 25 u, melted the middle of the stack at 5000 K, held it at 3200 K for 4.5 ps, cooled it to 1400 K in 9 ps and then to 100 K, and relaxed it. r²SCAN at 500 eV (PAW, Γ point, dipole correction) then relaxed it for up to 12 steps, towards 0.12 eV/Å. Atoms tagged 0 stayed where the potentials put them, and those tagged 2 moved as one body. The undoped stacks' and crystalline oxides' values were calculated beforehand in the DFT code, with the same PAW files. A threshold shift is the vacuum step of a blank, which is the same stack with a layer of HfO₂, less this stack's.", "check_against_measurements": "This method missed its check: for six elements, differences between mean shifts were 0.32 V off, where 0.25 was allowed and predicting no change gives 0.44. That supports a large change's direction, and not its size. The other quantities are unchecked. No measured shift was compared for Bi. No measured shift was compared for Ca.", "limits": "There is no silicon channel, gate metal or fixed charge, and the layer was put at the interface by hand. The potentials have no explicit long-range electrostatics. PET-MAD's energies favour large dipoles more than r²SCAN's do, so it probably exaggerates differences between layers. The slab's free faces can set its gap. The melt's height is fixed by an assumed volume for each oxide, which the added thickness mostly repeats.", "note": "This is one small glass. Its step scatters from glass to glass by 0.6 to 1.2 V, depending on the layer, so only the mean of many is a prediction. A state's shares are as the DFT code divides it among the atoms, and another division would give other shares.", "zero_of_the_shifts": "The blank only adds HfO₂ to HfO₂, which should shift nothing, yet its vacuum step lies 0.26 ± 0.05 V from that of the stack with no layer, for an unknown cause. So the zero of these shifts is unsure by about that much, and those from the blank were mostly more negative than the measured ones.", "threshold_shift_of_all_cells_V": {"mean": -0.897, "standard_error": 0.081, "cells": 127, "mean_from_the_stack_with_no_layer": -0.626}, "r2SCAN": {"vacuum_step_hafnia_less_silica_eV": -0.532, "slab_gap_eV": 3.652, "highest_filled_state_shares": {"O": 0.96, "Si": 0.0, "Hf": 0.04, "Ca": 0.0, "Bi": 0.0}, "lowest_empty_state_shares": {"O": 0.45, "Si": 0.03, "Hf": 0.03, "Ca": 0.01, "Bi": 0.48}, "threshold_shift_V": -1.091, "largest_force_left_eV_per_angstrom": 0.4, "dopants": {"Bi": {"effective_coordination_number": 3.23, "oxygen_bond_angstrom": 2.185, "share_of_its_oxygens_on_Si": 0.5, "share_of_its_oxygens_on_Hf": 0.42}, "Ca": {"effective_coordination_number": 4.85, "oxygen_bond_angstrom": 2.384, "share_of_its_oxygens_on_Si": 0.22, "share_of_its_oxygens_on_Hf": 0.78}}, "Si_O_Si_bridges": 43, "oxygens_on_one_Si": 10, "O_O_bonds": 0}, "structure_from_the_learned_potentials": {"cell_angstrom": [10.5, 10.5, 29.0], "elements": "O Si O Si O O O Si Si Si Si O O O O O O O Si O O O O O O O O Si Si O O O Si Si Si Si O O O O O Si O Si Si O O Si O O O Si Si Si O O Si O O O O O O O O O O Si Si O O Si O O O O Hf O Hf O Hf O O O O O O O Hf O O O O Hf O Hf Hf Hf Hf Hf O O O O O O O O Hf Hf O O O O O O O O Hf Hf O O Hf O Hf O O Hf O Hf O Hf O O Hf O Hf O Hf Hf O Hf O O O Ca O O Ca O O O O Bi Bi O O O Ca Bi Bi Ca", "tags": "111000110111011110001100110111010010110011110001111000000001000001000001122112111111121221121221221122221211112111222112122222222112112122121122111111111111111111", "positions_angstrom": [[5.79, 4.276, 11.69], [3.23, 1.968, 12.102], [8.43, 10.49, 12.302], [8.991, 2.382, 6.362], [5.299, 9.043, 7.262], [9.316, 6.219, 5.276], [6.745, 8.539, 15.973], [8.787, 1.488, 11.802], [4.609, 7.704, 7.845], [2.206, 4.747, 11.418], [6.084, 2.69, 11.419], [0.696, 9.278, 12.184], [9.418, 9.768, 7.624], [4.394, 8.281, 14.847], [7.073, 5.395, 9.717], [3.142, 6.066, 11.563], [4.458, 5.094, 9.509], [3.86, 3.095, 8.15], [1.38, 1.75, 6.721], [6.755, 5.609, 5.269], [5.121, 0.234, 15.324], [4.253, 7.761, 9.441], [10.026, 8.776, 5.275], [5.055, 3.831, 6.01], [6.333, 2.465, 9.838], [8.653, 1.397, 10.137], [8.08, 2.36, 7.716], [4.006, 7.412, 11.025], [10.358, 6.202, 11.12], [1.052, 7.219, 10.571], [10.437, 7.407, 7.474], [4.849, 1.867, 12.049], [5.292, 5.45, 5.942], [2.692, 6.386, 6.293], [2.514, 0.636, 9.34], [8.342, 5.941, 8.902], [5.505, 6.79, 11.366], [9.65, 5.581, 9.792], [0.071, 2.704, 6.635], [8.96, 0.892, 5.658], [2.063, 4.281, 9.866], [5.266, 9.219, 15.923], [2.756, 3.529, 12.358], [0.857, 8.834, 10.636], [9.948, 10.167, 6.126], [8.339, 5.241, 7.461], [8.464, 3.611, 5.443], [7.481, 1.593, 9.025], [9.999, 2.219, 12.499], [1.798, 9.736, 9.722], [2.566, 1.128, 13.311], [4.161, 2.634, 6.628], [5.199, 0.071, 7.776], [8.218, 5.172, 5.842], [0.951, 0.298, 6.123], [2.693, 2.35, 5.956], [10.4, 7.28, 5.843], [2.547, 5.174, 7.387], [3.906, 0.121, 8.755], [9.909, 8.954, 9.944], [8.208, 7.57, 8.743], [5.4, 6.366, 7.309], [3.919, 6.022, 5.259], [6.625, 0.3, 8.484], [1.715, 1.569, 8.285], [2.669, 1.505, 10.677], [4.995, 1.237, 6.65], [9.597, 8.398, 8.474], [3.162, 4.442, 8.714], [3.12, 7.67, 7.187], [1.366, 6.71, 5.442], [5.701, 5.403, 10.509], [3.09, 1.076, 18.694], [1.83, 9.738, 23.736], [1.83, 6.241, 23.741], [2.207, 3.006, 16.386], [9.554, 4.4, 19.594], [1.828, 2.738, 23.737], [5.113, 1.246, 19.141], [0.483, 0.89, 18.159], [1.638, 2.68, 18.237], [7.461, 2.706, 15.368], [6.288, 0.947, 17.658], [5.282, 5.838, 17.438], [2.793, 4.289, 18.619], [4.235, 4.491, 21.727], [2.966, 8.017, 19.237], [9.484, 4.496, 21.726], [2.98, 7.989, 23.312], [5.436, 9.871, 20.025], [0.626, 9.834, 20.138], [9.488, 7.988, 21.728], [6.676, 5.965, 14.875], [2.977, 0.989, 23.31], [6.755, 0.991, 21.924], [7.163, 6.68, 16.742], [0.394, 9.739, 22.207], [5.645, 6.24, 22.211], [2.009, 9.71, 18.732], [8.792, 7.594, 19.396], [9.481, 0.995, 21.724], [1.51, 4.491, 21.922], [9.521, 9.743, 23.675], [9.519, 2.743, 23.677], [5.204, 6.165, 20.038], [9.522, 6.24, 23.683], [0.386, 2.773, 20.105], [7.934, 5.595, 19.791], [5.008, 8.124, 19.165], [6.184, 4.65, 18.966], [6.759, 4.492, 21.921], [4.583, 9.084, 17.415], [8.665, 2.519, 18.782], [4.705, 3.594, 15.161], [4.231, 0.99, 21.727], [7.082, 6.24, 23.74], [4.272, 9.741, 23.685], [8.701, 9.628, 19.248], [5.742, 2.037, 16.014], [8.226, 0.991, 23.309], [0.237, 9.581, 14.616], [4.272, 6.238, 23.68], [8.231, 7.99, 23.311], [1.514, 7.99, 21.921], [2.977, 4.488, 23.311], [7.078, 2.742, 23.738], [6.762, 7.989, 21.923], [5.641, 2.742, 22.211], [7.08, 9.739, 23.738], [9.57, 0.86, 19.614], [6.92, 7.654, 18.604], [5.642, 9.739, 22.212], [5.805, 2.886, 20.086], [9.728, 4.463, 15.242], [0.392, 2.741, 22.208], [9.314, 6.838, 12.147], [8.229, 4.491, 23.31], [1.506, 0.99, 21.92], [8.965, 3.227, 16.633], [0.394, 6.241, 22.211], [10.047, 1.693, 15.887], [3.717, 4.393, 16.707], [4.236, 7.996, 21.73], [4.268, 2.74, 23.679], [7.448, 2.433, 12.245], [7.966, 4.328, 13.756], [0.704, 5.052, 11.927], [9.134, 7.083, 17.442], [2.851, 5.856, 20.142], [5.104, 3.142, 17.71], [0.066, 6.188, 19.957], [2.869, 5.882, 15.649], [7.64, 4.682, 17.458], [2.417, 9.498, 13.673], [9.188, 8.824, 13.226], [0.073, 4.146, 17.828], [3.483, 8.644, 11.882], [1.094, 8.988, 17.175], [0.537, 6.024, 16.525], [4.609, 6.225, 14.244], [9.879, 10.11, 16.492], [0.81, 2.678, 14.264]]}, "structure_after_r2SCAN": {"cell_angstrom": [10.5, 10.5, 29.0], "elements": "O Si O Si O O O Si Si Si Si O O O O O O O Si O O O O O O O O Si Si O O O Si Si Si Si O O O O O Si O Si Si O O Si O O O Si Si Si O O Si O O O O O O O O O O Si Si O O Si O O O O Hf O Hf O Hf O O O O O O O Hf O O O O Hf O Hf Hf Hf Hf Hf O O O O O O O O Hf Hf O O O O O O O O Hf Hf O O Hf O Hf O O Hf O Hf O Hf O O Hf O Hf O Hf Hf O Hf O O O Ca O O Ca O O O O Bi Bi O O O Ca Bi Bi Ca", "tags": "111000110111011110001100110111010010110011110001111000000001000001000001122112111111121221121221221122221211112111222112122222222112112122121122111111111111111111", "positions_angstrom": [[5.763, 4.186, 11.644], [3.203, 1.818, 12.056], [8.637, 10.412, 12.352], [8.991, 2.382, 6.362], [5.299, 9.043, 7.262], [9.316, 6.219, 5.276], [7.321, 8.283, 15.668], [8.788, 1.398, 11.795], [4.609, 7.704, 7.845], [2.21, 4.669, 11.427], [6.056, 2.603, 11.376], [0.873, 9.548, 12.035], [9.418, 9.768, 7.624], [4.941, 7.954, 14.575], [7.104, 5.348, 9.723], [3.17, 5.975, 11.58], [4.467, 5.091, 9.476], [3.86, 3.095, 8.15], [1.38, 1.75, 6.721], [6.755, 5.609, 5.269], [5.694, -0.084, 15.013], [4.261, 7.729, 9.442], [10.026, 8.776, 5.275], [5.055, 3.831, 6.01], [6.359, 2.468, 9.794], [8.655, 1.324, 10.126], [8.08, 2.36, 7.716], [4.018, 7.33, 11.018], [10.39, 6.221, 11.123], [1.091, 7.26, 10.661], [10.437, 7.407, 7.474], [4.804, 1.754, 11.903], [5.292, 5.45, 5.942], [2.692, 6.386, 6.293], [2.473, 0.559, 9.292], [8.342, 5.941, 8.902], [5.524, 6.714, 11.338], [9.683, 5.628, 9.773], [0.071, 2.704, 6.635], [8.96, 0.892, 5.658], [2.072, 4.248, 9.863], [5.787, 8.91, 15.62], [2.707, 3.388, 12.322], [0.873, 8.882, 10.599], [9.948, 10.167, 6.126], [8.339, 5.241, 7.461], [8.464, 3.611, 5.443], [7.498, 1.574, 9.018], [9.896, 2.326, 12.466], [1.757, 9.63, 9.484], [2.637, 0.956, 13.295], [4.161, 2.634, 6.628], [5.199, 0.071, 7.776], [8.218, 5.172, 5.842], [0.951, 0.298, 6.123], [2.693, 2.35, 5.956], [10.4, 7.28, 5.843], [2.547, 5.174, 7.387], [3.906, 0.121, 8.755], [9.896, 8.902, 9.959], [8.208, 7.57, 8.743], [5.4, 6.366, 7.309], [3.919, 6.022, 5.259], [6.625, 0.3, 8.484], [1.715, 1.569, 8.285], [2.549, 1.346, 10.68], [4.995, 1.237, 6.65], [9.597, 8.398, 8.474], [3.162, 4.442, 8.714], [3.12, 7.67, 7.187], [1.366, 6.71, 5.442], [5.714, 5.325, 10.482], [3.517, 0.771, 18.441], [2.255, 9.457, 23.488], [2.256, 5.96, 23.492], [2.579, 2.712, 16.187], [9.965, 4.133, 19.367], [2.253, 2.457, 23.488], [5.529, 0.966, 18.912], [0.89, 0.662, 17.952], [2.05, 2.399, 18.055], [7.844, 2.433, 15.21], [6.686, 0.664, 17.417], [5.74, 5.537, 17.147], [3.224, 4.0, 18.423], [4.66, 4.21, 21.478], [3.377, 7.81, 18.902], [9.909, 4.215, 21.477], [3.405, 7.708, 23.064], [5.87, 9.59, 19.771], [1.051, 9.544, 19.872], [9.913, 7.707, 21.479], [7.163, 5.718, 14.618], [3.402, 0.708, 23.061], [7.18, 0.71, 21.675], [7.608, 6.336, 16.514], [0.819, 9.458, 21.959], [6.07, 5.959, 21.963], [2.376, 9.488, 18.418], [9.196, 7.298, 19.177], [9.906, 0.714, 21.476], [1.935, 4.21, 21.674], [9.946, 9.462, 23.427], [9.944, 2.462, 23.428], [5.602, 5.896, 19.758], [9.948, 5.959, 23.434], [0.792, 2.507, 19.873], [8.332, 5.318, 19.568], [5.432, 7.865, 18.884], [6.576, 4.362, 18.735], [7.184, 4.211, 21.672], [5.136, 8.755, 17.107], [9.061, 2.224, 18.566], [5.092, 3.314, 14.934], [4.656, 0.709, 21.478], [7.507, 5.959, 23.491], [4.697, 9.46, 23.436], [9.122, 9.341, 18.989], [6.124, 1.747, 15.764], [8.651, 0.71, 23.06], [-0.12, 8.668, 14.402], [4.697, 5.957, 23.432], [8.656, 7.708, 23.062], [1.94, 7.709, 21.672], [3.402, 4.207, 23.062], [7.503, 2.461, 23.489], [7.187, 7.708, 21.674], [6.066, 2.46, 21.962], [7.506, 9.458, 23.489], [9.988, 0.574, 19.382], [7.345, 7.367, 18.341], [6.068, 9.458, 21.963], [6.238, 2.601, 19.845], [10.13, 4.11, 15.093], [0.817, 2.46, 21.959], [9.315, 6.766, 12.164], [8.654, 4.21, 23.062], [1.931, 0.709, 21.672], [9.349, 2.844, 16.48], [0.819, 5.96, 21.962], [10.342, 1.257, 15.633], [4.094, 4.078, 16.49], [4.662, 7.715, 21.481], [4.693, 2.459, 23.431], [7.375, 2.244, 12.219], [8.431, 3.998, 13.567], [0.714, 5.036, 11.908], [9.589, 6.794, 17.24], [3.249, 5.638, 19.882], [5.511, 2.858, 17.48], [0.489, 5.899, 19.711], [3.26, 5.596, 15.472], [8.089, 4.39, 17.25], [2.312, 9.288, 13.525], [8.553, 8.515, 13.283], [0.478, 3.823, 17.607], [3.523, 8.571, 11.871], [1.532, 8.906, 16.714], [0.921, 5.678, 16.254], [5.02, 5.905, 14.075], [10.064, 9.683, 16.309], [1.028, 2.514, 14.142]]}, "run_times": ["melt and quench of 2 cells with the learned potential PET-MAD, 64 runs (162 atoms): 3,067 to 6,773 s each on 4 vCPUs (AMD EPYC, Intel Xeon).", "r²SCAN relaxation, 128 runs (162 atoms): 112 to 903 s each on 16 vCPUs (AMD EPYC, Intel Xeon).", "HSE06 single point, 4 runs (162 atoms): 463 to 796 s each on 16 vCPUs (AMD EPYC)."]}